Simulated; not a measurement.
{"material": "ScB2", "structure_type": "space group P6/mmm", "space_group": "P6/mmm (191)", "method": "Plane-wave PAW DFT, on a perfect, fully ordered crystal. r²SCAN, PBEsol and RPBE each relaxed it at 0 K within its space group, and searched its primitive cell for a lower electronic or magnetic state. Each keeps its own lattice. The main method is r²SCAN, whose lattice and moments any further method takes, with no such search. Spin–orbit coupling is left out unless it's named. The linearised Boltzmann equation was solved with harmonic phonons and their couplings from density-functional perturbation theory. It leaves out thermal expansion, anharmonicity, defects, and scattering by other electrons or by spins. A mean resistivity is that of the mean conductivity. A mean free path is the Fermi surface's ρλ over the resistivity, unless it's weighted by the current.", "lab_check": "This method missed its lab check. At room temperature the main method differed from the measured phonon-limited resistivities of 10 compounds by a factor of 1.6 on average (7 too low). Studies of one compound can differ by 70%. It differed from 16 less certain values, most of which include defects' resistance, by a factor of 1.9 on average (15 too low).", "conventional_cell_by_method": {"r²SCAN": {"a_A": 3.1422, "c_A": 3.5261}, "PBEsol": {"a_A": 3.1253, "c_A": 3.4863}, "RPBE": {"a_A": 3.1622, "c_A": 3.5526}}, "primitive_cell_in_r²SCAN": {"vectors_A": [[3.1422, 0.0, 0.0], [-1.5711, 2.7212, 0.0], [0.0, 0.0, 3.5261]], "fractional_sites": [["Sc", 0.0, 0.0, 0.0], ["B", 0.3333, 0.6667, 0.5], ["B", 0.6667, 0.3333, 0.5]]}, "by_method": {"r²SCAN": {"resistivity_uohm_cm": {"295 K": {"along a": 8.16, "along c": 9.03, "mean": 8.43}, "373 K": {"along a": 12.2, "along c": 13.8, "mean": 12.7}, "673 K": {"along a": 26.9, "along c": 31.0, "mean": 28.1}}, "at_295_K": {"mean_free_path_nm": {"along a": 12.2, "along c": 13.4}, "current_weighted_mean_free_path_nm": {"along a": 13.5, "along c": 14.8}}, "on_the_0_K_Fermi_surface": {"electron_phonon_coupling": 0.318, "transport_coupling": {"along a": 0.366, "along c": 0.363}, "log_mean_phonon_meV": 53.5, "squared_plasma_energy_eV2": {"along a": 32.4, "along c": 28.3}}}, "PBEsol": {"resistivity_uohm_cm": {"295 K": {"along a": 7.06, "along c": 8.19, "mean": 7.4}, "373 K": {"along a": 10.6, "along c": 12.5, "mean": 11.1}, "673 K": {"along a": 23.4, "along c": 28.0, "mean": 24.7}}, "at_295_K": {"mean_free_path_nm": {"along a": 13.0, "along c": 13.4}, "current_weighted_mean_free_path_nm": {"along a": 14.4, "along c": 15.0}}, "on_the_0_K_Fermi_surface": {"electron_phonon_coupling": 0.297, "transport_coupling": {"along a": 0.337, "along c": 0.344}, "log_mean_phonon_meV": 54.6, "squared_plasma_energy_eV2": {"along a": 33.6, "along c": 29.0}}}, "RPBE": {"resistivity_uohm_cm": {"295 K": {"along a": 8.12, "along c": 9.14, "mean": 8.43}, "373 K": {"along a": 12.0, "along c": 13.7, "mean": 12.5}, "673 K": {"along a": 26.1, "along c": 30.2, "mean": 27.3}}, "at_295_K": {"mean_free_path_nm": {"along a": 11.9, "along c": 12.6}, "current_weighted_mean_free_path_nm": {"along a": 13.1, "along c": 14.0}}, "on_the_0_K_Fermi_surface": {"electron_phonon_coupling": 0.305, "transport_coupling": {"along a": 0.351, "along c": 0.355}, "log_mean_phonon_meV": 52.5, "squared_plasma_energy_eV2": {"along a": 31.1, "along c": 27.4}}}}, "mean_resistivity_at_295_K": {"range_across_methods_as_percent_of_their_mean": 13.0, "over_copper's_in_the_same_functional": {"r²SCAN": 5.08, "PBEsol": 4.56, "RPBE": 4.52}}, "convergence_in_r²SCAN_at_295_K": {"meshes": {"electrons": [20, 20, 16], "phonons": [5, 5, 4], "scattering": [20, 20, 16]}, "compared_with": {"electrons": [35, 35, 24], "phonons": [7, 7, 6], "scattering": [28, 28, 24]}, "largest_change_of_the_resistivity_along_an_axis_percent": 0.0}, "run_times": ["r²SCAN relaxation of the crystal, with a search for lower electronic states, in the DFT code (3 atoms): 15 s on 32 vCPUs (AMD EPYC).", "PBEsol relaxation of the crystal, with a search for lower electronic states, in the DFT code (3 atoms): 20 s on 32 vCPUs (Intel Xeon).", "RPBE relaxation of the crystal, with a search for lower electronic states, in the DFT code (3 atoms): 66 s on 32 vCPUs (Intel Xeon).", "r²SCAN phonons and phonon-limited resistivity, in the DFT code, 3 runs (3 atoms): 47 to 94 s each on one H100.", "PBEsol phonons and phonon-limited resistivity, in the DFT code, 2 runs (3 atoms): 37 to 77 s each on one H100.", "RPBE phonons and phonon-limited resistivity, in the DFT code, 2 runs (3 atoms): 39 to 51 s each on one H100."]}